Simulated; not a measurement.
{"formula": "BaSrOTe", "space_group": "P4/nmm", "property": "Seebeck coefficient against doping and temperature", "of": {"carriers": "electrons"}, "method": {"name": "Boltzmann equation at a constant relaxation time, on r²SCAN's bands with spin–orbit coupling and without rVV10", "program": "The DFT code and BoltzTraP2 26.3.1", "known_error": "In our only tests with gaps over 1 eV in r²SCAN, on three oxides and TiCoSb, whose gaps reach 2.2 eV, it fell short of all 14 measured coefficients, typically by a third. Our checks add no k-points between the lines that a note describes, so a value can occasionally be off by several times what they show, above all where many bands cross near an edge, as in a supercell."}, "notes": ["Each mass is that of one parabolic band with as many electrons and the same conductivity or Seebeck coefficient.", "The values without an axis are for grains of all orientations side by side.", "While one sign of carrier conducts, the coefficient depends on how the relaxation time changes with energy, and not on its length. The second set of values has scattering in proportion to the density of states, which in doped crystals missed measurements by more, nearly always falling short, and sometimes had the wrong sign.", "The highest power factor is sought among the dopings of 10¹⁷ to 10²¹ per cm³ that give the coefficient the carriers' own sign, and leave the Fermi level within 0.5 eV of the gap.", "Doping only moves the Fermi level in the static crystal's bands, which is crude at 10²¹ per cm³. Phonon drag and polarons are left out, and whether the crystal can be so doped or so heated isn't calculated.", "The remaining notes are on the crystal's structure and ground state.", "The gap in r²SCAN+rVV10 is typically 20 to 30% too narrow, by our tests.", "With spin–orbit coupling a gap in r²SCAN+rVV10 is usually too narrow, so it needn't be nearer the real one than the gap without."], "caution": "Some of these results are doubtful; see the notes after them.", "structure": {"origin_choice": 2, "cell": {"a": 4.876, "c": 9.832}, "sites": [["Ba", "2c", 0.25, 0.25, 0.3284], ["Sr", "2a", 0.75, 0.25, 0], ["O", "2c", 0.25, 0.25, 0.0764], ["Te", "2c", 0.25, 0.25, 0.706]], "relaxed_in": "r²SCAN+rVV10", "starting_structure": "a calculated one from the Open Quantum Materials Database"}, "values": {"net_doping_per_cm3": [1e+18, 1e+19, 1e+20, 1e+21], "seebeck_coefficient_microvolt_per_K": {"300 K": [-389, -200, -64, null], "600 K": [-481, -286, -115, null], "900 K": [-534, -337, -154, null]}, "seebeck_coefficient_with_scattering_by_density_of_states_microvolt_per_K": {"300 K": [-342, -157, -34, null], "600 K": [-430, -236, -79, null], "900 K": [-484, -288, -116, null]}, "seebeck_coefficient_by_axis_microvolt_per_K": {"a": {"300 K": [-390, -201, -66, null], "600 K": [-483, -288, -119, null], "900 K": [-537, -340, -158, null]}, "c": {"300 K": [-385, -195, -42, null], "600 K": [-458, -262, -73, null], "900 K": [-493, -295, -100, null]}}, "conductivity_over_relaxation_time_1e18_per_ohm_m_s": {"300 K": [0.075, 0.74, 6.8, null], "600 K": [0.071, 0.7, 6.6, null], "900 K": [0.067, 0.67, 6.3, null]}, "conductivity_over_relaxation_time_by_axis_1e18_per_ohm_m_s": {"a": {"300 K": [0.1, 1.0, 9.3, null], "600 K": [0.097, 0.96, 9.1, null], "900 K": [0.093, 0.92, 8.9, null]}, "c": {"300 K": [0.023, 0.22, 1.8, null], "600 K": [0.02, 0.19, 1.5, null], "900 K": [0.016, 0.16, 1.2, null]}}, "undoped_seebeck_coefficient_microvolt_per_K": {"900 K": -403}, "undoped_seebeck_coefficient_with_scattering_by_density_of_states_microvolt_per_K": {"900 K": -1004}, "undoped_seebeck_coefficient_by_axis_microvolt_per_K": {"a": {"900 K": -735}, "c": {"900 K": 738}}, "undoped_conductivity_over_relaxation_time_1e18_per_ohm_m_s": {"900 K": 0.0001}, "undoped_conductivity_over_relaxation_time_by_axis_1e18_per_ohm_m_s": {"a": {"900 K": 0.00012}, "c": {"900 K": 7.1e-05}}, "undoped_carriers_of_each_sign_per_cm3": {"900 K": 1100000000000000.0}, "fermi_level_above_the_conduction_band_bottom_eV": {"300 K": [-0.05, 0.02, 0.16, null], "600 K": [-0.16, -0.03, 0.15, null], "900 K": [-0.29, -0.1, 0.12, null]}, "conductivity_mass_in_electron_masses": {"300 K": [0.38, 0.38, 0.41, null], "600 K": [0.4, 0.4, 0.43, null], "900 K": [0.42, 0.42, 0.45, null]}, "seebeck_mass_in_electron_masses": {"300 K": [0.44, 0.45, 0.47, null], "600 K": [0.45, 0.45, 0.46, null], "900 K": [0.45, 0.46, 0.46, null]}, "highest_power_factor_over_relaxation_time_1e10_W_per_m_K2_s": {"300 K": 3.3, "600 K": 9.0, "900 K": 15}, "doping_at_that_power_factor_per_cm3": {"300 K": 3e+19, "600 K": 7e+19, "900 K": 1e+20}, "seebeck_coefficient_at_that_power_factor_microvolt_per_K": {"300 K": -128, "600 K": -140, "900 K": -149}, "gap_of_these_bands_eV": 1.83}, "ground_state": {"method": "r²SCAN+rVV10", "program": "dft", "energy_above_hull_meV_per_atom": 46, "magnetic_order": "none"}, "notes_on_the_results": {"notes": ["The bands have a gap of 1.83 eV, against a gap of 1.97 eV without spin–orbit coupling.", "Within 0.3 eV of their bottom, the conduction bands have minima at Γ (one valley).", "The sums count the calculated bands' states within 1.2 eV of the band edges, with BoltzTraP2's limit on the Fermi function's argument (fd._FD_XMAX) set to 60. For the second set, our script finds the mean squared velocity at each energy in bins of 0.005 meV, on up to eight randomly shifted k-meshes.", "BoltzTraP2 interpolated the bands from 660 k-points that symmetry leaves distinct, and misses further points near the edges by about 1 meV. The crystal's lattice planes lie up to 9.8 Å apart, so each k-point near a band edge was put on a line of 12 across the zone, at right angles to those planes. As a check, the sums were repeated with lines of half as many, and with a Fourier series that is smoother from one line to the next, each time with other random shifts. That changes the given tables of Seebeck coefficients and conductivities by 1% or less, with a coefficient's size taken as at least 86 μV/K and at most 500.", "The undoped values hang on the gap, and the coefficient above all on the assumption that electrons and holes have the same relaxation time. At 900 K they hold only for a perfect crystal, since a real one's defects can outnumber so few carriers. At 300 and 600 K so few carriers cross the gap that they aren't given.", "A null Seebeck coefficient at one doping is where the Fermi level would lie over 0.5 eV beyond the gap, which wasn't calculated."]}, "run_times": {"this_property": ["r²SCAN single point, 2 runs (8 atoms): 8 s (75 k-points) and 13 s (192 k-points) on 4 vCPUs (AMD EPYC).", "r²SCAN single point with band energies, 2 runs (8 atoms, 75 k-points): 7 s (bands at 10 k-points) and 12 s (bands at 46 k-points) on 4 vCPUs (AMD EPYC).", "r²SCAN+SOC single point with band energies, 3 runs (8 atoms, 75 k-points): from 9 s (bands at 30 k-points) to 36 s (bands at 121 k-points) on 16 vCPUs, summing to 71 s.", "r²SCAN+SOC single point with band energies, 2 runs (8 atoms, 75 k-points, bands at 224 k-points): 79 to 88 s each on 16 vCPUs (Intel Xeon).", "BoltzTraP2, band interpolation and Boltzmann transport, 3 runs (8 atoms, 8 bands): from 12 s (660 irreducible k-points) to 15 s (531 irreducible k-points) on 4 vCPUs (AMD EPYC), summing to 41 s.", "BoltzTraP2, band interpolation and search for valleys (8 atoms, 8 bands, 218 irreducible k-points): 3 s on 4 vCPUs (AMD EPYC).", "Together these used 69 vCPU-minutes."]}}